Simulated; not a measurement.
{"formula": "CdZn2F6", "space_group": "C2/m", "property": "effective masses", "method": {"name": "r²SCAN without spin–orbit coupling or phonons, as the bare bands' conductivity masses, averaged over each edge's carriers at 300 K", "program": "The DFT code and BoltzTraP2 26.3.1", "known_error": "We have no test on bands as narrow as its holes', whose masses depend strongly on the functional, and whose real carriers often hop as small polarons, while in our tests the electrons' masses of 12 semiconductors were 8% off HSE06's."}, "notes": ["A carrier's mass is the harmonic mean over directions.", "The distance to the next band is the least at one k-point, among the states within 0.1 eV of the edge.", "Coordinates of k are in the reciprocal axes of the conventional cell.", "The remaining notes are on the crystal's structure and ground state.", "The gap of a halide in r²SCAN is typically 25 to 35% too narrow, by our tests."], "structure": {"cell": {"a": 10.231, "b": 3.825, "c": 6.979, "beta": 119.01}, "sites": [["Cd", "2a", 0, 0, 0], ["Zn", "4i", 0.1748, 0, 0.6106], ["F", "4i", 0.014, 0, 0.6938], ["F", "4i", 0.2872, 0, 0.4111], ["F", "4i", 0.3538, 0, 0.9029]], "relaxed_in": "r²SCAN", "starting_structure": "a calculated one from the Alexandria database"}, "values": {"electron_mass_mₑ": 0.48, "electron_masses_by_direction_mₑ": {"along b": 0.46, "at 10° from c": 0.47, "at 10° from the normal to the bc plane": 0.51}, "electron_density_of_states_mass_mₑ": 0.47, "effective_density_of_conduction_states_at_300_K_per_cm3": 8.2e+18, "conduction_bottom_at": "Γ", "distance_to_the_next_conduction_band_eV": 3.93, "hole_mass_mₑ": 3.6, "hole_masses_by_direction_mₑ": {"along b": 2.1, "at 12° from [101]": 2.9, "at 12° from [10−1]": 39}, "hole_density_of_states_mass_mₑ": 10, "effective_density_of_valence_states_at_300_K_per_cm3": 8.5e+20, "valence_top_at": "near k = (0.29, 0.44, 0.21)", "distance_to_the_next_valence_band_eV": 0.05}, "ground_state": {"method": "r²SCAN", "program": "dft", "energy_above_hull_meV_per_atom": 39, "magnetic_order": "none"}, "run_times": {"this_property": ["r²SCAN single point with band energies, 2 runs (9 atoms, 100 k-points): 7 s (bands at 1 k-point) and 15 s (bands at 128 k-points) on 4 vCPUs (Intel Xeon).", "r²SCAN single point with band energies, 4 runs (9 atoms, 100 k-points): from 6 s (bands at 262 k-points) to 10 s (bands at 320 k-points) on 16 vCPUs (Intel Xeon), summing to 30 s.", "BoltzTraP2, band interpolation and Boltzmann transport (9 atoms, 4 bands, 635 irreducible k-points): 8 s on 4 vCPUs (AMD EPYC).", "Together these used 10 vCPU-minutes."]}}